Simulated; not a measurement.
{"formula": "MgNbMn4", "space_group": "F-43m", "property": "a calculation that gave no result", "of": {"calculation": "magnetocrystalline anisotropy", "settings": {"functional": "r2SCAN", "self-consistent": false}}, "method": {"name": "magnetocrystalline anisotropy, for the crystal as relaxed in r²SCAN", "program": "dft"}, "notes": ["The remaining notes are on the crystal's structure and ground state.", "r²SCAN can give a metal moments that are too large, or that the real one lacks, and can choose the wrong order."], "caution": "The crystal's structure or ground state is in some doubt; see the notes after the results.", "structure": {"cell": {"a": 7.04}, "sites": [["Mg", "4a", 0, 0, 0], ["Nb", "4c", 0.25, 0.25, 0.25], ["Mn", "16e", 0.6257, 0.6257, 0.6257]], "relaxed_in": "r²SCAN", "starting_structure": "a calculated one from the Alexandria database"}, "ground_state": {"method": "r²SCAN", "program": "dft", "energy_above_hull_meV_per_atom": 109, "magnetic_order": "antiferromagnetic"}, "notes_on_the_results": {"notes": ["The anisotropy is not settled, since the spins' response to spin–orbit coupling comes out unstable. An unstable response may be the method's fault, or the calculated collinear order may be no minimum.", "The remaining notes are on the crystal's structure and ground state.", "In its magnetic order, a distortion strains the crystal by up to 0.5% and shifts atoms by up to 0.03 Å, which is averaged out in the structure that is given."]}, "run_times": {"this_calculation": ["r²SCAN single point with force-theorem magnetic anisotropy, stopped by an error, 3 runs (12 atoms, 216 k-points, spin-polarised): 35 to 67 s each on 16 vCPUs, summing to 2.7 min."]}}